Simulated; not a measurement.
{"formula": "Hf2TaCo2", "space_group": "Immm", "property": "Bader charges", "method": {"name": "r²SCAN, with Bader's analysis of the density", "program": "our DFT code", "known_error": "In our tests on over 100 crystals, our DFT code's and VASP's mean charges of an element differed by 0.01 e in the median, and by about 0.3 e at most, in perchlorates, where our DFT code's match a calculation with all the electrons."}, "notes": ["A Bader charge is not an oxidation state: in a salt it's usually smaller, and in an alloy it also counts how the atoms share the space.", "Our own script averages the atoms' charges, and gives any maximum of the density on a bond between two like atoms of a non-metal or metalloid to those atoms.", "Electrons between the atoms, as in an electride, count as an atom's unless the density has a maximum there.", "The values leave out spin–orbit coupling.", "The remaining notes are on the crystal's structure and ground state.", "r²SCAN puts the magnetic metals Cr, Fe and Co too low in energy beside many of their compounds, so one that has been made can seem unstable, most of all where that element is among its competing phases."], "values": {"mean_charges_e": {"Hf": 1.42, "Ta": 0.22, "Co": -1.53}, "mean_basin_volumes_Å3": {"Hf": 14.8, "Ta": 18.2, "Co": 17.2}}, "structure": {"cell": {"a": 3.847, "b": 5.275, "c": 8.105}, "sites": [["Hf", "4i", 0, 0, 0.2982], ["Ta", "2b", 0, 0.5, 0.5], ["Co", "4g", 0, 0.272, 0]], "relaxed_in": "r²SCAN", "starting_structure": "a calculated one from the Alexandria database"}, "ground_state": {"method": "r²SCAN", "program": "our DFT code", "energy_above_hull_meV_per_atom": 152, "magnetic_order": "none"}, "run_times": {"this_property": ["Our DFT code, r²SCAN single point with Bader charges (5 atoms, 1,080 k-points): 32 s on 4 vCPUs (AMD EPYC)."]}}